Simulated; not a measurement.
{"formula": "Ti2Ni2AlBi", "space_group": "I-42d", "property": "doping limits", "method": {"name": "r²SCAN supercells of the charged native defects, at one k-point, corrected for their size, and set against HSE06's band edges", "program": "VASP 6.6.1, with our DFT code for the band edges and the permittivity, and pydefect 0.10.1 for the correction", "known_error": "Where two crystals' limits differed by 0.75 eV or more, the one with the lower value had reached the higher measured carrier density in 26 of 26 p-type pairs, mostly against three oxides, and 36 of 47 n-type ones, and in wide gaps the limits can be too hopeful by 0.7 eV or more."}, "notes": ["A limit is the Fermi level at which the first of these native defects costs nothing, and says nothing of whether a dopant dissolves or is shallow.", "The remaining notes are on the crystal's structure and ground state.", "Without spin–orbit coupling, the gap in r²SCAN of a compound of Pb, Bi or Po can be far wider than the real one, as it is in PbTe and Bi₂Te₃."], "structure": {"cell": {"a": 5.872, "c": 11.739}, "sites": [["Ti", "8c", 0, 0, 0.2409], ["Ni", "8d", 0.2318, 0.25, 0.125], ["Al", "4a", 0, 0, 0], ["Bi", "4b", 0, 0, 0.5]], "relaxed_in": "r²SCAN", "starting_structure": "a calculated one from the Open Quantum Materials Database"}, "values": {"host_band_gap_eV": 0.66, "p_type_limit_above_valence_band_eV": 0.5, "n_type_limit_below_conduction_band_eV": -0.38, "growth_for_these_limits": "the best for each doping"}, "ground_state": {"method": "r²SCAN", "program": "our DFT code", "energy_above_hull_meV_per_atom": 49, "magnetic_order": "none"}, "notes_on_the_results": {"notes": ["The limits are from vacancies of Ti, Ni, Al and Bi; interstitial Ti, Ni, Al and Bi; the antisites Ti on Ni, Ti on Al, Ti on Bi, Ni on Ti, Ni on Al, Ni on Bi, Al on Ti, Al on Ni, Al on Bi, Bi on Ti, Bi on Ni and Bi on Al. Net charges are in brackets, with any spin. The elements' usual charges are no guide here, so each is taken with its electrons paired at growing charges of both signs, up to one that is too great for it, and beyond 4 only as far as its ions' full charges lead. Unpaired electrons are tried where one of those states has a level for them. A listed state needn't be the defect's stable one anywhere in the gap, and at a high charge may include carriers that the host traps beside it. High spins are tried on an added Ni atom, but seldom on those around a defect. A defect that rebuilds its bonds in a way that wasn't calculated may cost less, which would make a limit too hopeful. The supercell has 60 atoms, and its images lie 11.0 Å apart. There, at one mean-value k-point, away from Γ, VASP relaxed 290 defect structures with PBEsol, and then, with r²SCAN, each defect's best at each charge that it held. A relaxation stops, often at its first step in the second functional, once it is predicted to gain under 4 meV more in the first or 8 meV in the second, and that gain is counted. One that runs out of steps may have up to 50 meV left. The size correction (after Kumagai and Oba) uses a static permittivity of 30.", "Aligned by the mean electrostatic potential, HSE06's valence-band top lies 0.15 eV below r²SCAN's, and its conduction-band bottom 0.07 eV below r²SCAN's, whose gap is 0.58 eV with the supercell's settings. These values leave out spin–orbit coupling, which hardly changes the ground state's gap. The chemical potentials are bounded by the crystal's competing phases, calculated in our DFT code with r²SCAN at 0 K. Any lower form of its own formula is ignored. These energies put the crystal 49 meV per atom above its competing phases of other formulas, so it is taken as level with them, which narrows the chemical potentials' range or fixes them.", "p-type limit: 0.50 eV, counted from the valence-band top into the gap. With the Fermi level there, Bi on Al (2+) costs nothing. This is with chemical potentials, counted from the elements at 0 K, of −0.43 eV for Ti, −0.76 eV for Ni, −0.60 eV for Al and −0.05 eV for Bi, in equilibrium with solid Ti₅Bi₄ from Alexandria, solid Ti₈Bi₉ from the Materials Project, solid Ni₂TiAl from the Materials Project and solid Ti₆Ni₇Al₁₆ from the Materials Project. The limit depends on how stable solid Ti₅Bi₄ really is, for which only a predicted structure was used.", "In that growth, with the Fermi level at the valence-band top, the formation energies, in the order in which the donors would pin it, are −0.99 eV for Bi on Al (2+), −0.10 eV for interstitial Ti (4+), −0.04 eV for interstitial Ti (3+, spin 1/2), 0.09 eV for interstitial Al (3+), 0.16 eV for interstitial Ni (2+, spin 1), 0.26 eV for interstitial Ni (3+, spin 3/2), 0.74 eV for interstitial Ni (4+, spin 1), 0.42 eV for interstitial Ti (2+), 1.49 eV for interstitial Ni (5+, spin 1/2), 1.20 eV for the Ni vacancy (4+), 1.00 eV for the Ni vacancy (3+, spin 1/2), 1.15 eV for Al on Ni (3+), 0.48 eV for interstitial Ni (+, spin 1/2), 1.96 eV for Bi on Ni (4+, spin 1/2), 0.99 eV for the Ni vacancy (2+, spin 1), 1.56 eV for Ti on Al (3+, spin 1), 2.10 eV for Al on Ti (4+, spin 3/2), 2.65 eV for Ti on Ni (5+, spin 1/2), 2.24 eV for interstitial Bi (4+, spin 1/2), 2.31 eV for Ti on Ni (4+, spin 1), 1.79 eV for Al on Ti (3+, spin 2), 2.56 eV for Bi on Ti (4+, spin 3/2), 3.22 eV for Ni on Ti (5+, spin 1/2), 1.37 eV for Ti on Al (2+, spin 1/2), 2.10 eV for Bi on Ni (3+), 2.10 eV for interstitial Bi (3+), 2.85 eV for Ni on Ti (4+), 1.46 eV for Al on Ni (2+, spin 1/2), 2.31 eV for Ni on Al (3+), 2.32 eV for Bi on Ti (3+, spin 1), 3.12 eV for Ti on Bi (4+, spin 1/2), 2.41 eV for Ti on Ni (3+, spin 1/2), 2.50 eV for Ni on Ti (3+, spin 1/2), 1.70 eV for Al on Ti (2+, spin 3/2), 2.60 eV for Ti on Bi (3+, spin 1), 3.91 eV for the Ti vacancy (4+), 3.04 eV for the Al vacancy (3+), 2.18 eV for Bi on Ti (2+, spin 1/2), 2.19 eV for Ti on Bi (2+, spin 3/2), 3.43 eV for the Ti vacancy (3+, spin 1/2), 1.15 eV for the Ni vacancy (+, spin 1/2), 2.37 eV for Ni on Al (2+, spin 1/2), 2.42 eV for interstitial Bi (2+, spin 1/2), 1.26 eV for Ti on Al (+), 2.54 eV for Bi on Ni (2+, spin 1/2), 2.64 eV for Ni on Ti (2+, spin 1), 2.70 eV for Ti on Ni (2+), 3.13 eV for the Ti vacancy (2+), 3.26 eV for the Al vacancy (2+, spin 1/2), 1.65 eV for Al on Ti (+, spin 1), 2.00 eV for Al on Ni (+), 2.12 eV for Bi on Ti (+), 2.51 eV for Ni on Al (+, spin 1), 2.53 eV for Ti on Bi (+, spin 1), 2.80 eV for interstitial Bi (+, spin 1), 2.88 eV for Ni on Ti (+, spin 3/2), 3.12 eV for Bi on Ni (+), 3.15 eV for Ni on Bi (+), 3.34 eV for the Ti vacancy (+, spin 1/2), 3.56 eV for the Al vacancy (+, spin 1) and 3.64 eV for the Bi vacancy (+). Where a defect costs more at a greater charge, by these energies it never takes that charge with the Fermi level in the gap. Bi on Al (2+) has 4 Ni at 2.58 Å and 6 Ti at 2.92 to 3.05 Å, where Al had 4 Ni at 2.48 Å and 6 Ti at 2.83 to 2.94 Å.", "n-type limit: −0.38 eV, counted from the conduction-band bottom into the gap, and so inside the band. Only with the Fermi level there would Al on Bi (2−) cost nothing. This is with chemical potentials, counted from the elements at 0 K, of −0.43 eV for Ti, −0.59 eV for Ni, −0.94 eV for Al and −0.05 eV for Bi, in equilibrium with solid Ti₅Bi₄ from Alexandria, solid Ti₈Bi₉ from the Materials Project, solid Ni₂TiAl from the Materials Project and solid Ti₄NiBi₂ from the Materials Project. The limit depends on how stable solid Ti₅Bi₄ really is, for which only a predicted structure was used.", "In that growth, with the Fermi level at the conduction-band bottom, the formation energies, in the order in which the acceptors would pin it, are 0.76 eV for Al on Bi (2−), 2.80 eV for the Ti vacancy (4−), 2.47 eV for Ni on Al (3−), 3.33 eV for Ni on Bi (4−, spin 1/2), 3.49 eV for Ni on Ti (4−), 2.75 eV for the Ti vacancy (3−, spin 1/2), 2.99 eV for Ni on Bi (3−, spin 1), 3.09 eV for Ni on Ti (3−, spin 1/2), 2.22 eV for Ni on Al (2−, spin 1/2), 3.91 eV for Ti on Ni (3−, spin 3/2), 5.33 eV for Ti on Ni (4−), 4.02 eV for the Al vacancy (3−), 2.83 eV for Ni on Bi (2−, spin 3/2), 2.86 eV for the Ti vacancy (2−), 4.30 eV for the Bi vacancy (3−, spin 1), 2.95 eV for Ni on Ti (2−, spin 1), 1.50 eV for Al on Ti (−), 3.80 eV for the Al vacancy (2−, spin 1/2), 3.98 eV for the Bi vacancy (2−, spin 3/2), 2.10 eV for Ni on Al (−, spin 1), 4.38 eV for Ti on Ni (2−), 2.28 eV for Ti on Bi (−), 2.38 eV for Bi on Ti (−), 2.97 eV for Ni on Bi (−, spin 1), 3.01 eV for the Ti vacancy (−, spin 1/2), 3.03 eV for Ni on Ti (−, spin 1/2), 3.65 eV for the Al vacancy (−, spin 1) and 3.97 eV for the Bi vacancy (−, spin 1). Where a defect costs more at a greater charge, by these energies it never takes that charge with the Fermi level in the gap. Al on Bi (2−) has 4 Ni at 2.52 Å and 6 Ti at 2.84 to 2.94 Å, where Bi had 4 Ni at 2.61 Å and 6 Ti at 2.94 to 3.04 Å.", "The Bi vacancy (3+), the Bi vacancy (2+), Ti on Bi (5+), Ni on Bi (3+), Ni on Bi (2+), Al on Bi (2+), Al on Bi (+), Bi on Al (4+) and Bi on Al (3+) are left out, since each doesn't hold that charge here, and takes electrons from the valence band or from distant atoms. Interstitial Al (+), the Ni vacancy (2−), the Ni vacancy (−), interstitial Ti (2−), interstitial Ti (−), interstitial Ni (2−), interstitial Ni (−), interstitial Al (−), interstitial Bi (−), Ti on Ni (−), Ti on Al (−), Ti on Bi (3−), Ti on Bi (2−), Al on Ti (3−), Al on Ti (2−), Al on Ni (−), Al on Bi (4−), Al on Bi (3−), Bi on Ti (3−), Bi on Ti (2−), Bi on Ni (−), Bi on Al (2−) and Bi on Al (−) are left out, since each doesn't hold that charge here, and gives electrons to the conduction band or to distant atoms. Whether a defect holds a charge was tested only in PBEsol or r²SCAN, so a state that is left out might be held with the Fermi level between r²SCAN's band edge and HSE06's. A hole or an electron in a wide orbital that is made of a band's own states is taken to move with that band's edge from r²SCAN to HSE06. The formation energies above include that change, which is 0.31 eV for the Ti vacancy (2+), 0.93 eV for the Ti vacancy (4+), 0.62 eV for the Ti vacancy (3+, spin 1/2), 0.31 eV for the Ti vacancy (+, spin 1/2), −0.14 eV for interstitial Ti (2+), 0.31 eV for interstitial Ni (4+, spin 1), 0.77 eV for interstitial Ni (5+, spin 1/2), −0.14 eV for interstitial Bi (+, spin 1), 0.15 eV for interstitial Bi (4+, spin 1/2), 0.15 eV for Ti on Ni (5+, spin 1/2), 0.31 eV for Ti on Al (3+, spin 1), 0.15 eV for Ti on Al (2+, spin 1/2), 0.31 eV for Ti on Bi (+, spin 1), 0.46 eV for Ti on Bi (3+, spin 1), 0.15 eV for Ti on Bi (2+, spin 3/2), 0.77 eV for Ti on Bi (4+, spin 1/2), 0.31 eV for Ni on Ti (4+), 0.46 eV for Ni on Ti (5+, spin 1/2), 0.31 eV for Al on Ti (+, spin 1), 0.46 eV for Al on Ti (3+, spin 2), 0.46 eV for Al on Ti (2+, spin 3/2), 0.62 eV for Al on Ti (4+, spin 3/2), −0.14 eV for Al on Ni (+), 0.31 eV for Bi on Ti (3+, spin 1), 0.15 eV for Bi on Ti (2+, spin 1/2), 0.46 eV for Bi on Ti (4+, spin 3/2), −0.27 eV for Bi on Ni (+), −0.14 eV for Bi on Ni (3+), −0.21 eV for Bi on Ni (2+, spin 1/2), −0.07 eV for the Bi vacancy (−, spin 1), −0.14 eV for the Bi vacancy (3−, spin 1), −0.14 eV for the Bi vacancy (2−, spin 3/2), −0.14 eV for Ti on Ni (2−), −0.14 eV for Ti on Ni (4−) and −0.21 eV for Ti on Ni (3−, spin 3/2)."]}, "run_times": {"this_property": ["Our DFT code, r²SCAN single point (12 atoms, 75 k-points): 6 s on 4 vCPUs (AMD EPYC).", "Our DFT code, HSE06 single point with band energies (12 atoms, 75 k-points, bands at 3 k-points): 64 s on 16 vCPUs (AMD EPYC).", "Our DFT code, r²SCAN single point with band energies (12 atoms, 5×5×5 k-mesh, bands at 4 k-points): 17 s on 4 vCPUs (Intel Xeon).", "Our DFT code, r²SCAN DFPT Γ-point phonons, permittivity and Born charges with their ground state (12 atoms, 200 k-points, further k-points of its own for the field's response): 92 s on 16 vCPUs (AMD EPYC).", "pydefect, finite-size charge corrections, 429 runs: 2 to 5 s each on 4 vCPUs, summing to 23 min.", "Its runs, timed or not, include those on the perfect crystal, and any on an element, but not those behind its hull of competing phases."]}}